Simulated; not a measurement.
{"formula": "CdMnCl4", "space_group": "R-3m", "property": "magnetocrystalline anisotropy and orbital moments", "method": {"name": "r²SCAN with spin–orbit coupling, in the projected form, by second variation", "program": "dft", "known_error": "On insulators with first-row d³ or high-spin d⁵ ions in our tests, it missed the measured anisotropy by up to 0.35 meV per magnetic atom. On eight of those in the DFT code, second variation missed by up to 0.13 meV, which was half of that crystal's measured value, and gave the wrong sign for one with a tiny anisotropy. r²SCAN has no unique form for spins that can tilt. On 60 random magnets with small cells, in the DFT code but with older PAW data and coarser k-meshes, the spin–orbit part in its multicollinear form, which we trust less, differed from the projected form's by a median of 21%, and had the other sign for 6. In the projected form, second variation came within 10% of self-consistent runs for 56 of the 58 of those that had both."}, "notes": ["These values belong to the calculated collinear order, which may well not be the real one, and another order would have others.", "The anisotropy is for 0 K, and includes the dipolar energy. We haven't tested the orbital moments against measurements.", "An element's sites are numbered as they come in the structure.", "The remaining notes are on the crystal's structure and ground state.", "In our tests on five chlorides and bromides, the gap in r²SCAN with a U was up to 1.5 eV too narrow.", "r²SCAN+U+rVV10 can choose the wrong magnetic order, or give one to a crystal that really has none."], "caution": "Some of these results are doubtful; see the notes after them.", "values": {"anisotropy_constant_MJ_per_m3": -0.14, "anisotropy_energy_meV_per_magnetic_atom": -0.13, "easy_plane_at_right_angles_to": "c", "direction_is_clear_of_the_known_error": false, "field_that_turns_it_out_of_the_plane_T": 0.89, "spin_magnetisation_T": 0.41, "orbital_moments_μB": {"spins along c": {"Mn": 0.005}, "spins along a": {"Mn": 0.004}}}, "structure": {"cell": {"a": 3.76, "c": 34.96}, "sites": [["Cd", "3a", 0, 0, 0], ["Mn", "3b", 0, 0, 0.5], ["Cl", "6c", 0, 0, 0.2055], ["Cl", "6c", 0, 0, 0.3755]], "relaxed_in": "r²SCAN+U+rVV10 (U = 1.7 eV on Mn)", "starting_structure": "a calculated one, made by putting other elements into a structure from the Materials Project or the Crystallography Open Database and relaxing it with the learned potential PET-OMat"}, "ground_state": {"method": "r²SCAN+U+rVV10", "program": "dft", "energy_above_hull_meV_per_atom": 4, "magnetic_order": "ferromagnetic", "kind_of_order_is_decided_in_this_method": false}, "notes_on_the_results": {"notes": ["Spin–orbit coupling is added to the collinear state by second variation. In r²SCAN the spin moments within atomic spheres are Mn 4.49, Cl1 0.09 μB. This calculation leaves out the U, so its moments and gap differ from the ground state's. Without spin–orbit coupling, and on a rough k-mesh, the gap is about 3.1 eV.", "The spins come out lying in the plane at right angles to c. Along c they cost 0.129 meV per magnetic atom more, so K = −0.145 MJ/m³. In our tests on insulators semilocal functionals have missed by as much as this K, so which direction is easiest is in some doubt.", "In meV per magnetic atom, the energy along a less that along c is made of +0.011 from spin–orbit coupling in second variation and −0.140 from the dipolar fields between the atoms (without a sample's shape). Half the change in each element's spin–orbit energy is Cd +0.000, Mn +0.005, Cl +0.006. That splits what two elements cause together equally between them, and would add up to the first part if second order were exact.", "Orbital moments are means over a site's atoms, projected on orthogonalised (Löwdin) atomic orbitals, in second variation, and positive where parallel to the atom's spin.", "As a magnet it has no easy axis, and so no magnetic hardness.", "The dipolar part is summed over the spin density of the run without spin–orbit coupling. It leaves out each atom's field on itself, taking an atom to be all the points that lie nearest to it. With touching spheres as the atoms, it would be −0.138 meV per magnetic atom, in place of −0.140.", "In its projected form, r²SCAN sees the spin density only along the direction that is being tested, so a tilt of the spins away from that direction has no exchange field.", "The finest k-mesh has 800 points, with a smearing of 0.05 eV. The directions are compared by their free energies at that smearing. The PAW data and the cutoff, of 528 eV, are the defaults of the DFT code.", "The remaining notes are on the crystal's structure and ground state.", "The magnetic order is undecided, since the lowest states are too close to rank with confidence.", "The gap depends on the order: in r²SCAN+U+rVV10 and on the same k-points, another state, with opposed spins and no net moment, has a gap that is 0.05 eV wider."]}, "run_times": {"this_property": ["r²SCAN single point (6 atoms, 100 k-points, spin-polarised): 8 s on 4 vCPUs (Intel Xeon).", "NumPy and SciPy, dipolar sum over the spin density: 4 s on 4 vCPUs (Intel Xeon).", "r²SCAN single point with force-theorem magnetic anisotropy, continued from the converged state, 2 runs (6 atoms, 100 k-points, spin-polarised): 16 s and 48 s (800-point k-mesh for the non-self-consistent bands) on 4 vCPUs (Intel Xeon).", "Together these used 5.1 vCPU-minutes."]}}